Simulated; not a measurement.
{"material": "A free film of tetragonal (P4₂/nmc) HfO2 with (001) faces, 4 layers of cations thick, at its crystal's own lattice, with 2 × (H2O taken up) on each face of the cell", "series": ["A free film of tetragonal (P4₂/nmc) HfO2 with (001) faces, 4 layers of cations thick, at its crystal's own lattice, with both faces ended alike. What changes is the ending.", "A free film of tetragonal (P4₂/nmc) HfO2 with (001) faces, at its crystal's own lattice, with 2 × (H2O taken up) on each face of the cell. What changes is the thickness.", "A free film of HfO2 with faces that come from the fluorite cube's {100}, 4 layers of cations thick, at its crystal's own lattice, with 2 × (H2O taken up) on each face of the cell. What changes is the phase and its face.", "A free film of a compound in the phase tetragonal (P4₂/nmc) with (001) faces, 4 layers of cations thick, at its crystal's own lattice, with 2 × (H2O taken up) on each face of the cell. What changes is the compound."], "method": "Plane-wave PAW DFT in VASP 6.6.1, with static nuclei and a 600 eV cutoff, on a neutral periodic film of Hf8O20H8 with 14 Å of vacuum and a dipole correction. It was cut from the crystal's r²SCAN+rVV10 structure (indexed on a cell of 3.565, 3.565 and 5.157 Å at 90.0°, 90.0° and 90.0°), with a face of 5.042 × 5.042 Å at 90.0°. Energies are on a 2×2 k-mesh that is shifted off Γ. Levels are on a 2×2 one with Γ, which can miss a band's edge, and so are HSE06's energies, as differences from r²SCAN+rVV10's. One-shot HSE06 is HSE06's energy and levels on r²SCAN+rVV10's orbitals, without self-consistency. There is no vibrational energy, substrate or electrode. The learned potential PET-MAD, with an electrostatic term of ours, relaxed 610 arrangements of a face on 1 cut of the crystal, with the inside held, and then 96 whole films. It also relaxed 26 starts made from the forms that like films take at another thickness or strain, in a smaller cell or in a like compound. This film comes from such a start. With steps from PET-MAD, r²SCAN+rVV10 relaxed 13 structures, and this is the lowest. The others ended +0.16, +0.17, +0.20, +0.34, +0.37, +0.38, +0.73, +0.83, +0.99, +0.99, +1.03 and +1.26 eV from it. One that only DFT keeps may have little or no barrier against leaving its phase. No larger cell was searched, and no other phase unless this film or a like one fell into it. Every atom was free, with no symmetry. The other functionals' values are single points on that structure and on its crystal's. By our own marks, a film keeps its phase if at most a twentieth of its middle layers' bonds break, as few are new, and as vectors they lie within 0.3 Å of the crystal's on average, and keep 40% of the differences between their lengths. A bond that moves by over 1.2 Å counts as broken.", "known_errors": ["r²SCAN+rVV10's adsorption energies of water, with no vibrations, against 10 heats measured on oxides' powders: 39% off on average (our mark is 25%), and 10 are too large in size; the changes between them are 59% off (mark 50%), and 26 of 33 go the right way. This missed our marks.", "r²SCAN+rVV10's adsorption energies of water and ammonia, with no vibrations, against 6 from thermal desorption off single faces of TiO2 and MgO: 24% off on average (our mark is 25%), and 5 are too large in size; the changes between them are 40% off (mark 50%), and 6 of 6 go the right way. This met our marks.", "r²SCAN+rVV10's surface energies with water, against 7 measured on powders: 62% off on average (our mark is 25%), and 0 are too large in size; the changes between them are 92% off (mark 50%), and 13 of 17 go the right way. This missed our marks.", "The crystals' ionisation energies in HSE06, one-shot or self-consistent, against 9 from photoemission on oxides and GaN: 7% off on average (our mark is 10%), and 3 are too large in size; the changes between them are 71% off (mark 50%), and 24 of 27 go the right way. This missed our marks.", "A search with twice the effort, from another seed, found a lower form, by over 0.02 J/m², in 3 of 34 films with an ending or moved ions that keep their phase. The largest gain was 0.09 J/m², or 8% of their mean surface energy.", "The records give the forms so found, but a film with no such start may have missed as much.", "With hydrogen on the faces, the levels depend on which of several nearly tied arrangements is lowest. In 33 of our first 94 watered films with several forms, those within 0.1 eV of each other differed by over 0.5 eV in the vacuum's step, and by up to 1.9 eV, or 30% of an ionisation energy.", "In PBEsol, Quantum ESPRESSO's energies for each area differ from VASP's by 1.1% on average, in 82 of our bare films.", "On average over the 348 of our bare HfO2 films that had both, one-shot HSE06 differs from self-consistent HSE06 by 0.3% in the energy for each area, +0.05 eV (+0.6%) in the ionisation energy and +0.13 eV (+2.5%) in the gap.", "Another code, our DFT code, with its own PAW files, puts the polar, antipolar and tetragonal crystals' r²SCAN+rVV10 energies over the monoclinic's within 2.1 meV per cation of VASP's, and within 3.5%."], "doubts": ["Some of these results are doubtful; see the notes after them."], "thickness_at_the_crystal's_density_nm": 1.03, "r²SCAN+rVV10_phase": "Of the 48 bonds that its middle has as cut, it has broken 6, and it has made 0 new. As vectors they lie 0.62 Å from the crystal's, and have 167% of the differences between their lengths. The coordination there is 6.6. So it has left its phase, as it was cut. Of the compound's crystals that we calculated, each turned and strained to fit, the nearest to its middle is monoclinic (P2₁/c), with the atoms a root-mean-square 0.10 Å off, and the next is non-polar orthorhombic (Pbcn), at 0.36 Å.", "energies": {"about": "The film's energy over that of its crystal and the gases, for the area of its two faces, so it's their mean. The cell takes up 4 H2O, as free molecules at 0 K.", "excess_energy_J_per_m2": {"r²SCAN+rVV10": -0.309, "r²SCAN": -0.386, "PBEsol": -0.436, "LDA": -0.727, "one-shot HSE06": -0.284, "HSE06": -0.289}, "the_compound's_usual_phase": "monoclinic (P2₁/c)", "the_film's_energy_over_that_phase's_crystal_and_the_gases_meV_per_cation": {"r²SCAN+rVV10": 5.3, "r²SCAN": -5.8, "PBEsol": -38.0, "LDA": -173.7, "one-shot HSE06": 43.0, "HSE06": 40.1}, "its_own_crystal's_part_of_that_meV_per_cation": {"r²SCAN+rVV10": 127.8, "r²SCAN": 147.5, "PBEsol": 134.8, "LDA": 114.6, "one-shot HSE06": 155.5, "HSE06": 154.7}, "coverage": "7.87 × (H2O taken up) per nm²", "energy_of_the_change_from_the_bare_film_eV": {"for": "each (H2O taken up)", "r²SCAN+rVV10": -1.635, "r²SCAN": -1.473, "PBEsol": -1.479, "LDA": -1.948, "one-shot HSE06": -1.274, "HSE06": -1.275, "methods_agree_on_the_sign": "yes"}}, "r²SCAN+rVV10_stress": {"about": "The film's stress beyond its crystal's, as the mean of its two faces. It's positive where a face would shrink, and x is along the cell's first axis.", "excess_stress_N_per_m": {"xx": -3.46, "yy": -3.03, "xy": -1.52}}, "levels_eV": {"the_top's_vacuum_over_the_bottom's": {"r²SCAN+rVV10": 0.0, "r²SCAN": 0.0, "PBEsol": 0.0, "LDA": 0.0, "HSE06": 0.0}, "about_the_edges": "Against the vacuum beside each face. The film's own edges are its last filled and first empty levels, wherever in the film they lie.", "the_film's_own_edges": {"r²SCAN+rVV10": {"top": {"ionisation_energy": 6.35, "electron_affinity": 1.66}, "bottom": {"ionisation_energy": 6.36, "electron_affinity": 1.67}, "gap": 4.69}, "one-shot HSE06": {"top": {"ionisation_energy": 7.1, "electron_affinity": 1.2}, "bottom": {"ionisation_energy": 7.1, "electron_affinity": 1.2}, "gap": 5.9}, "HSE06": {"top": {"ionisation_energy": 7.06, "electron_affinity": 1.25}, "bottom": {"ionisation_energy": 7.06, "electron_affinity": 1.25}, "gap": 5.81}}}, "r²SCAN+rVV10_structure": {"about": "Coordinations are Hoppe's effective ones, with their weighted bond lengths. An anion's charge is Bader's, with its hydrogens'. A face's anions are those down to 1.2 Å under its outer layer of cations.", "space_group_within_0.05_A": "P-1", "its_cut_leaves_two_like_faces": true, "the_crystal": {"coordination": 6.8, "bond_A": 2.143, "bader_charge_e": 2.67, "anions": ["8 O on 4 cations at 2.21 Å, -1.33 e"]}, "layers_of_cations_from_the_top": {"coordination": [6.4, 6.6, 6.6, 6.4], "bond_A": [2.114, 2.108, 2.108, 2.114], "bader_charge_e": [2.65, 2.65, 2.65, 2.65]}, "spacings_between_them_A": [2.661, 2.655, 2.661], "their_changes_from_the_crystal's_percent": [3.2, 3.0, 3.2], "each_face's_anions_and_any_foreign_ones_inside": {"top": ["1 O on 2 cations at 2.01 Å, -1.28 e", "1 O on 3 cations at 2.07 Å, -1.30 e", "2 OH on 2 cations at 2.19 Å, -0.69 e", "1 OH2 on 1 cation at 2.32 Å, +0.02 e"], "bottom": ["1 O on 2 cations at 2.01 Å, -1.28 e", "1 O on 3 cations at 2.07 Å, -1.30 e", "2 OH on 2 cations at 2.19 Å, -0.69 e", "1 OH2 on 1 cation at 2.32 Å, +0.02 e"]}, "cell_A": [[5.042, 0.0, 0.0], [0.0, 5.042, 0.0], [0.0, 0.0, 26.4]], "fractional_positions": {"H": "0.1529 0.2824 0.7349; 0.5710 0.7548 0.7316; 0.8793 0.4302 0.7277; 0.3679 0.0633 0.6853; 0.1369 0.9368 0.3146; 0.6256 0.5698 0.2723; 0.9338 0.2452 0.2684; 0.3519 0.7175 0.2651", "O": "0.9629 0.2545 0.7329; 0.6778 0.7010 0.7032; 0.4978 0.2136 0.6914; 0.1819 0.8263 0.6742; 0.0742 0.3211 0.6303; 0.7196 0.7602 0.6056; 0.6190 0.2471 0.5945; 0.2569 0.6818 0.5726; 0.1641 0.1820 0.5285; 0.8023 0.7441 0.5054; 0.7024 0.2560 0.4946; 0.3406 0.8181 0.4715; 0.2478 0.3183 0.4274; 0.8857 0.7529 0.4055; 0.7852 0.2398 0.3944; 0.4306 0.6790 0.3697; 0.3229 0.1737 0.3258; 0.0070 0.7864 0.3086; 0.8270 0.2991 0.2968; 0.5419 0.7454 0.2671", "Hf": "0.8488 0.0297 0.6592; 0.4072 0.5419 0.6429; 0.9263 0.4591 0.5585; 0.4943 0.9605 0.5420; 0.0105 0.0395 0.4580; 0.5785 0.5410 0.4414; 0.0976 0.4581 0.3570; 0.6560 0.9704 0.3408"}}, "notes_on_the_results": {"doubts": ["This film has left the phase that it was cut from, so its values are those of the lowest form that was found, and its energy for each area isn't that phase's surface energy. ", "The bare film that its change counts from is only metastable, 0.08 J/m² over one that has left the phase, in r²SCAN+rVV10."]}, "run_times": ["a crystal's r²SCAN+rVV10 relaxation in VASP, with steps from PET-MAD, 6 runs (12 atoms): 264 to 519 s each on 8 vCPUs (AMD EPYC).", "a search of the faces with the learned potential PET-MAD, 5 runs (24 to 36 atoms): 126 to 477 s each on 16 vCPUs (AMD EPYC, Intel Xeon).", "a film's r²SCAN+rVV10 relaxation in VASP, with steps from PET-MAD, 17 runs (24 to 36 atoms): 234 to 2,153 s each on 16 vCPUs (AMD EPYC, Intel Xeon).", "relaxations with the learned potential PET-MAD, 6 runs (24 to 36 atoms): 51 to 111 s each on 8 vCPUs (AMD EPYC, Intel Xeon).", "a film's single points in VASP, in r²SCAN+rVV10, r²SCAN, PBEsol and the LDA, with Bader's charges by critic2, 2 runs (24 to 36 atoms): 293 to 407 s each on 16 vCPUs (AMD EPYC).", "a film's one-shot HSE06 single point in VASP, after one in r²SCAN+rVV10, 2 runs (24 to 36 atoms): 188 to 206 s each on 16 vCPUs (AMD EPYC).", "a film's HSE06 single point in VASP, after one in r²SCAN+rVV10, 2 runs (24 to 36 atoms): 890 to 1,047 s each on 16 vCPUs (AMD EPYC).", "a crystal's single points in VASP, in r²SCAN+rVV10, r²SCAN, PBEsol and the LDA, with Bader's charges by critic2, 2 runs (12 atoms): 239 to 288 s each on 8 vCPUs (AMD EPYC).", "a crystal's one-shot HSE06 single point in VASP, after one in r²SCAN+rVV10, 3 runs (12 atoms): 135 to 173 s each on 8 vCPUs (AMD EPYC).", "a crystal's HSE06 single point in VASP, after one in r²SCAN+rVV10 (12 atoms): 555 s on 16 vCPUs (AMD EPYC).", "a crystal's HSE06 single point in VASP, after one in r²SCAN+rVV10, 2 runs (12 atoms): 583 to 947 s each on 32 vCPUs (AMD EPYC).", "a crystal's r²SCAN+rVV10 relaxation in VASP, with steps from PET-MAD, 3 runs (12 to 24 atoms): 415 to 482 s each on 16 vCPUs (AMD EPYC).", "a crystal's single points in VASP, in r²SCAN+rVV10, r²SCAN, PBEsol and the LDA, with Bader's charges by critic2 (12 atoms): 176 s on 16 vCPUs (AMD EPYC).", "a molecule's r²SCAN+rVV10 relaxation in VASP, and its single points in the other functionals (3 atoms): 457 s on 16 vCPUs (AMD EPYC)."]}